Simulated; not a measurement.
{"formula": "Cm3Si2S8I", "space_group": "C2/c", "property": "electric field gradients and quadrupole couplings", "method": {"name": "r²SCAN", "program": "dft", "known_error": "In our tests on 74 crystals, none a known magnet or with a U, 83 quadrupole couplings lay typically 10% from the measured ones, but small ones can be far off, and in four salts with nearly degenerate d orbitals Fe's Mössbauer splittings were mostly 1.6 to 3 times too large."}, "notes": ["The gradients are for atoms at rest. Vzz is the tensor's principal value of largest size. A coupling is the size of eQVzz/h, for the isotope's tabulated quadrupole moment Q (Stone, IAEA, INDC(NDS)-0833, 2021). A site's number counts its element's sites in the structure's order.", "Spin–orbit coupling is left out, which can move the gradients at and beside Cm and I. In our tests it moved some heavy elements' by next to nothing, and Bi's in Bi₂Se₃ by over half.", "The gradients are those of the magnetic state, whose order, uneven filling of the orbitals or slight distortion can give a site a gradient or an asymmetry that the structure's symmetry forbids. Where it makes a site's atoms differ, the largest is given. An NQR line leaves out the hyperfine field of that order, which would split it.", "The remaining notes are on the crystal's structure and ground state.", "Nearly all the compounds of Cm from which the hull is built are copies of like elements' compounds, so a missing competing phase is likelier than usual.", "The gap in r²SCAN is typically 20 to 30% too narrow, by our tests.", "With spin–orbit coupling a gap in r²SCAN is usually too narrow, so it needn't be nearer the real one than the gap without.", "r²SCAN can choose the wrong magnetic order, or give one to a crystal that really has none."], "caution": "Some of these results are doubtful; see the notes after them.", "values": {"sites": {"Cm1": {"Vzz_1e21_V_per_m2": null}, "Cm2": {"Vzz_1e21_V_per_m2": null}, "Si": {"Vzz_1e21_V_per_m2": -0.99, "asymmetry": 0.32}, "S1": {"Vzz_1e21_V_per_m2": 8.76, "asymmetry": 0.3, "isotope": "33S", "quadrupole_coupling_size_MHz": 14.7, "highest_NQR_line_MHz": 7.46}, "S2": {"Vzz_1e21_V_per_m2": 9.23, "asymmetry": 0.23, "isotope": "33S", "quadrupole_coupling_size_MHz": 15.5, "highest_NQR_line_MHz": 7.81}, "S3": {"Vzz_1e21_V_per_m2": 8.35, "asymmetry": 0.19, "isotope": "33S", "quadrupole_coupling_size_MHz": 14.0, "highest_NQR_line_MHz": 7.05}, "S4": {"Vzz_1e21_V_per_m2": 7.2, "asymmetry": 0.45, "isotope": "33S", "quadrupole_coupling_size_MHz": 12.1, "highest_NQR_line_MHz": 6.24}, "I": {"Vzz_1e21_V_per_m2": -22.5, "asymmetry": 0.28, "Vzz_axis": "at 90° to its shortest bond (to Cm)", "isotope": "127I", "quadrupole_coupling_size_MHz": 374, "highest_NQR_line_MHz": 111}}}, "structure": {"cell": {"a": 15.881, "b": 7.767, "c": 10.782, "beta": 98.63}, "sites": [["Cm", "4e", 0, 0.1047, 0.25], ["Cm", "8f", 0.1995, 0.3761, 0.6808], ["Si", "8f", 0.1589, 0.0373, 0.027], ["S", "8f", 0.0684, 0.1589, 0.5378], ["S", "8f", 0.1441, 0.2473, 0.1456], ["S", "8f", 0.1483, 0.0993, 0.8345], ["S", "8f", 0.2181, 0.432, 0.414], ["I", "4e", 0, 0.5165, 0.25]], "relaxed_in": "r²SCAN", "starting_structure": "a guess, made by putting other elements into another crystal's structure, with its cell estimated from like compounds, by learned potentials and a fit to DFT's volumes"}, "ground_state": {"method": "r²SCAN", "program": "dft", "energy_above_hull_meV_per_atom": 0, "magnetic_order": "ferrimagnetic", "kind_of_order_is_decided_in_this_method": false}, "notes_on_the_results": {"notes": ["In 10²¹ V/m², Vzz comes out as −26.2 (asymmetry 0.50) at Cm1 and −17.5 (asymmetry 0.90) at Cm2. That isn't given as a value, since the f shell may be partly filled, and this calculation can't be relied on for which of its orbitals are filled.", "By Löwdin's projections, I's p orbital along the axis of Vzz holds 1.88 electrons, and the two across it 1.71 each on average. These counts move charge from anions to cations, so they compare only between sites with like neighbours, and to about 0.03 electron. In our tests an imbalance of under 0.2 electron followed the gradient poorly.", "Where the asymmetry is near 1, Vzz's sign and axis say little.", "The remaining notes are on the crystal's structure and ground state.", "The magnetic order is undecided, since the lowest states are too close to rank with confidence."]}, "run_times": {"this_property": ["r²SCAN single point with electric field gradients (28 atoms, 72 k-points, spin-polarised): 58 s on 16 vCPUs (AMD EPYC).", "r²SCAN single point (28 atoms, 72 k-points, spin-polarised): 67 s on 16 vCPUs (AMD EPYC).", "Together these used 33 vCPU-minutes."]}}